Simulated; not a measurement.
{"formula": "Sr2MgGe2O7", "space_group": "P-42_1m", "property": "point defect", "of": {"defect": "Li on Sr's site"}, "method": {"name": "r²SCAN supercell at one k-point, searched from several starting structures in PBEsol, corrected for its size, and set against HSE06's band edges", "program": "VASP 6.6.1, with our DFT code for the band edges and the permittivity, and pydefect 0.10.1 for the correction", "known_error": "Twenty-four acceptors' levels were 0.26 eV from measured ones on average, and mostly too deep; formation energies were 0.5 eV off for Schottky and Frenkel pairs, nearly all in halides, and a like calculation of neutral oxygen vacancies was 0.8 eV off."}, "notes": ["Charges from +1 to −1 were calculated, in a supercell of 48 atoms whose images lie 9.8 Å apart. There, at one mean-value k-point, away from Γ, VASP relaxed nine defect structures with PBEsol, and then, with r²SCAN, the best at each charge that the defect held. A relaxation stops, often at its first step in the second functional, once it is predicted to gain under 4 meV more in the first or 8 meV in the second, and that gain is counted. One that runs out of steps may have up to 50 meV left. The size correction (after Kumagai and Oba) uses a static permittivity of 7.1 to 9.6 by axis.", "Only the nearest neighbours are listed, so longer bonds may be left out.", "The remaining notes are on the crystal's structure and ground state.", "The gap in r²SCAN is typically 20 to 30% too narrow, by our tests."], "caution": "Some of these results are doubtful; see the notes after them.", "structure": {"cell": {"a": 8.175, "c": 5.318}, "sites": [["Sr", "4e", 0.1652, 0.6652, 0.4917], ["Mg", "2a", 0, 0, 0], ["Ge", "4e", 0.3572, 0.8572, 0.0505], ["O", "2c", 0, 0.5, 0.817], ["O", "4e", 0.3615, 0.8615, 0.7261], ["O", "8f", 0.0816, 0.1783, 0.7949]], "relaxed_in": "r²SCAN", "starting_structure": "a calculated one from the Materials Project"}, "values": {"stable_charges": null, "transition_levels": null, "formation_energy_with_fermi_level_at_valence_band_top_eV": null, "formation_energy_with_fermi_level_in_mid_gap_eV": null}, "ground_state": {"method": "r²SCAN", "program": "our DFT code", "energy_above_hull_meV_per_atom": 0, "magnetic_order": "none"}, "notes_on_the_results": {"notes": ["The band edges are HSE06's, by our DFT code, 5.5 eV apart. Aligned by the mean electrostatic potential, HSE06's valence-band top lies 0.80 eV below r²SCAN's, and its conduction-band bottom 0.30 eV above r²SCAN's, whose gap is 4.39 eV with the supercell's settings. Unless it is said below, a deep level stays put while those edges move, so its depth changes by that edge's shift.", "The defect's levels aren't settled, since at a charge of +1 the whole cell rearranged. Started from the same rearrangement, the perfect supercell gains nothing that matters in PBEsol, so the rearrangement is the defect's own, and reaches too far for this cell.", "The study goes on without counting those runs of the defect, so none of the numbers below is settled. That leaves no calculated state at a charge of +1, though one there may be stable. It may lie far lower, so any formation energy below may be far too high, and any charge beyond those that were calculated is a guess. As the Fermi level rises through the gap, the defect's charge goes from 0 to −1. (0/−1) lies 1.88 eV above the valence-band top and 3.61 eV below the conduction-band bottom: its hole traps itself on a pair of O that were 3.05 Å apart. That comes from the closed shell's own orbital, counted from the band edge, which avoids the self-interaction that spreads such a carrier. This level moves with that edge, so HSE06's shift is no part of its depth. A missing state could only deepen the acceptor level.", "At a charge of −1, it has 4 O at 1.98 to 2.70 Å, where Sr had 8 O at 2.57 to 2.88 Å (of which 4 O are now 3.09 to 4.54 Å away), and lies 1.2 Å off the site. At a charge of 0 the defect has the trapped hole. It is shared by two O, which close from 3.05 to 2.41 Å and hold 58% and 32% of its orbital.", "Formation energy, not settled: 1.44 eV with the Fermi level in mid-gap (2.30 eV at the valence-band top and −1.31 eV at the conduction-band bottom), under the conditions of growth that favour the defect most, with chemical potentials, counted from the elements at 0 K, of −2.91 eV for Li and −5.69 eV for Sr, in equilibrium with O₂ gas at 1000 K and 1 bar, solid Li₂GeO₃ from the Materials Project, solid Li₂MgGeO₄ from the Materials Project and solid SrMgGe₂O₆ (structure by analogy). Where the energy is below zero, the defect would form until it had moved the Fermi level.", "At a charge of 0 the defect can capture an electron from the conduction-band bottom, which frees 3.61 eV. Its luminescence isn't settled, since its levels aren't, so these numbers are only for information. The atoms then move, by 4.1 amu^½ Å in mass-weighted distance, and give 1.50 eV to phonons, so the emission peaks at 2.12 eV. Of that relaxation, 0.46 eV is the correction for the cell's size, mostly for the ions' polarisation beyond it. The motion and its forces are only those within the cell. By the forces that set off that motion, the phonons' mean energy is 53 meV, and so the Huang–Rhys factor is 28. That makes the band 0.66 eV wide at half its height in the cold, and 0.75 eV at 300 K. The two states' parabolas cross 0.75 eV up, which is the classical barrier to capture without light. Any error in HSE06's gap passes into these energies.", "At a charge of +1 at least one starting structure didn't settle, or rearranged the whole cell, and is left out.", "These further numbers aren't settled. A state at a charge of +1 isn't counted, since the whole cell rearranged. If it is counted, then by r²SCAN's own states, at +1, 0 and −1, without the trapped one, the uncounted state at a charge of +1 misses being stable by 0.52 eV."]}, "run_times": {"this_property": ["Our DFT code, r²SCAN single point (24 atoms, 24 k-points): 16 s on 4 vCPUs (AMD EPYC).", "Our DFT code, HSE06 single point with band energies (24 atoms, 16 k-points, bands at 2 k-points): 69 s on 16 vCPUs (AMD EPYC).", "Our DFT code, r²SCAN single point with band energies (24 atoms, 54 k-points, bands at 4 k-points): 33 s on 4 vCPUs (AMD EPYC).", "Our DFT code, r²SCAN DFPT Γ-point phonons, permittivity and Born charges with their ground state (24 atoms, 24 k-points, further k-points of its own for the field's response): 78 s on 16 vCPUs (AMD EPYC).", "pydefect, finite-size charge corrections, 20 runs: 2 to 3 s each on 4 vCPUs (AMD EPYC), summing to 48 s.", "Its runs, timed or not, include those on the perfect crystal, and any on an element, but not those behind its hull of competing phases."]}}